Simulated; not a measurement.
{"formula": "NaNpMo2O8", "space_group": "I-4", "property": "relaxed structure and formation energy", "method": {"name": "r²SCAN+U (U = 1 eV on Np and 2.7 eV on Mo)", "program": "dft", "known_error": "On 18 oxides and halides of Np and Pu in our tests, each left out of the fit of its elements' energies, it missed measured formation enthalpies by 0.04 eV per atom on average, but, partly against estimated enthalpies, it put some halides 0.05 to 0.27 too low."}, "notes": ["A learned potential took the relaxation's first steps, and DFT finished it. No distortion of lower symmetry was looked for, except any that an order of spins or orbitals brings, so the crystal may be unstable against one.", "The values with spin–orbit coupling rest on a further run, with no atom moved and the spins started along c. All the others leave it out.", "The hull is built from a list of measured and predicted phases of these elements, in the same method. Most of those were relaxed by a learned potential and then loosely by DFT, which in a few left the potential's cell as it was.", "The energies of the metals with a U, and of O₂, F₂ and Cl₂, each have a shift that is fitted to measured formation enthalpies.", "A label such as Mo1 counts that element's sites, in the structure's order.", "The formation energy is relative to bcc Na, Np's fitted energy, Mo's fitted energy and O₂'s fitted energy.", "Our list of phases has no other structure of this formula, so none was compared.", "The moments on neptunium are the spins alone, without the orbital moment, which opposes the spin and is usually as large or larger. The real moments on neptunium, and their order, may be quite different, or they may vanish.", "Neptunium has no stable isotope, so this crystal is radioactive.", "The formation energy isn't corrected for spin–orbit coupling.", "In our tests on NpO₂ and PuO₂, the gap in r²SCAN+U was 0.9 to 1.4 eV too narrow (against the measured gaps in McCleskey et al., J. Appl. Phys. 113, 013515, 2013).", "With spin–orbit coupling a gap in r²SCAN+U is usually too narrow, so it needn't be nearer the real one than the gap without.", "r²SCAN+U can choose the wrong magnetic order, or give one to a crystal that really has none."], "caution": "Some of these results are doubtful; see the notes after them.", "structure": {"cell": {"a": 5.297, "c": 11.482}, "sites": [["Na", "2a", 0, 0, 0], ["Np", "2c", 0, 0.5, 0.25], ["Mo", "2b", 0, 0, 0.5], ["Mo", "2d", 0, 0.5, 0.75], ["O", "8g", 0.1444, 0.2373, 0.4129], ["O", "8g", 0.1534, 0.74, 0.8323]], "relaxed_in": "r²SCAN+U (U = 1 eV on Np and 2.7 eV on Mo)", "before_relaxation": {"source": "a calculated one from the Open Quantum Materials Database", "space_group": "I-4", "cell": {"a": 5.266, "c": 11.459}, "sites": [["Na", "2a", 0, 0, 0], ["Np", "2c", 0, 0.5, 0.25], ["Mo", "2b", 0, 0, 0.5], ["Mo", "2d", 0, 0.5, 0.75], ["O", "8g", 0.1499, 0.24, 0.413], ["O", "8g", 0.1547, 0.743, 0.834]]}}, "values": {"formation_energy_eV_per_atom": -2.447, "energy_above_hull_meV_per_atom": 3, "band_gap_eV": 1.05, "gap_is_direct": false, "least_direct_gap_eV": 1.06, "density_g_per_cm3": 5.98, "volume_Å3_per_atom": 13.43, "magnetic_order": "ferromagnetic", "kind_of_order_is_decided_in_this_method": true, "net_moment_μB_per_formula_unit": 4.0, "band_gap_with_spin_orbit_eV": 0.78, "dimensions_of_bonding": 3, "is_polar": false, "nearest_neighbours_Å": {"Mo–O": 1.78, "Np–O": 2.45, "Na–O": 2.5}, "neighbours": {"Na": "8 O (4 at 2.50 and 4 at 2.55 Å) [NaO₈ triangular dodecahedron]", "Np": "8 O (4 at 2.45 and 4 at 2.48 Å) [NpO₈ triangular dodecahedron]", "Mo1": "4 O at 1.78 Å [MoO₄ tetrahedron]", "Mo2": "4 O at 1.78 Å [MoO₄ tetrahedron, angles 106 to 116°]", "O1": "1 Mo at 1.78 Å, 1 Np at 2.45 Å and 1 Na at 2.55 Å", "O2": "1 Mo at 1.78 Å, 1 Np at 2.48 Å and 1 Na at 2.50 Å"}, "shortest_distances_of_other_pairs_Å": {"Na–Mo": 3.75, "Np–Mo": 3.75, "Na–Np": 3.91, "Mo–Mo": 3.91}, "lowest_mixture_of_other_formulas": [{"formula": "Na2Mo2O7", "space_group": "Cmce", "share_of_atoms": 0.393, "formation_energy_eV_per_atom": -2.091, "structure_is_from": "the Materials Project"}, {"formula": "NaMo6O17", "space_group": "P2_1/m", "share_of_atoms": 0.286, "formation_energy_eV_per_atom": -1.982, "structure_is_from": "the Materials Project"}, {"formula": "NpO2", "space_group": "Fm-3m", "share_of_atoms": 0.25, "formation_energy_eV_per_atom": -3.662, "structure_is_from": "the Materials Project"}, {"formula": "MoO2", "space_group": "P4_2/mnm", "share_of_atoms": 0.071, "formation_energy_eV_per_atom": -2.052, "structure_is_from": "the Materials Project"}], "energy_above_that_mixture_meV_per_atom": 3}, "notes_on_the_results": {"notes": ["Through its 8 O, Na shares edges with 4 Np, and corners with 8 Mo. Through its 8 O, Np shares edges with 4 Na, and corners with 8 Mo. Through its 4 O, each Mo shares corners with 4 Na and 4 Np.", "An order of the f orbitals strains the crystal by up to 0.4% and shifts atoms by up to 0.02 Å, which is averaged out in the structure that is given.", "Occupations of the f and d shells' natural orbitals, out of 1 for each spin, with U = 2.7 eV on Mo and 1 eV on Np: Np, majority 0.99, 0.98, 0.97 × 2, 0.04, 0.03, 0.02 and minority 0.04, 0.02 × 5, 0.01; Mo1, majority 0.42, 0.40 × 3, 0.38 and minority 0.39 × 3, 0.38 × 2; Mo2, majority 0.41 × 2, 0.40 × 2, 0.39 and minority 0.40, 0.39 × 3, 0.36. These 5f orbitals are found without spin–orbit coupling, which would mix them, so the real states are combinations of them.", "The electrons with a U may settle in several states, and this is the lowest that a search found in this cell. The orbitals with a U have less symmetry than the starting structure, and the atoms were free to follow.", "The band gap is indirect, from Γ to a point near k = (0, 0, 0.5). At their nearest, the two edges' k-points lie 0.27 Å⁻¹ apart. Both edges of the gap belong to the majority spin. The least direct gap within one spin lies at Γ. Here k is in the reciprocal axes of the conventional cell."]}, "run_times": {"relaxation_and_ground_state": ["The learned potential PET-OMat, first guess at the structure, which DFT may not use (12 atoms): 11 s on 4 vCPUs (AMD EPYC).", "r²SCAN+U single point, 12 runs (spin-polarised): from 26 s (12 atoms, 60 k-points, light settings) to 3.0 min (24 atoms, 30 k-points, light settings) on 4 vCPUs, summing to 11 min.", "r²SCAN+U single point, 7 runs (spin-polarised): from 26 s (24 atoms, 30 k-points, light settings) to 7.4 min (48 atoms, 72 k-points) on 16 vCPUs, summing to 15 min.", "r²SCAN+U search for the lowest filling of the orbitals, 3 runs (12 atoms, 16 k-points, spin-polarised, light settings): 14 to 68 s each on 4 vCPUs (AMD EPYC), summing to 2.4 min.", "r²SCAN+U relaxation, 5 runs (12 atoms, spin-polarised): from 49 s (60 k-points, 3 steps) to 2.9 min (128 k-points, 9 steps) on 16 vCPUs, summing to 10 min.", "r²SCAN+U single point with band energies, 2 runs (12 atoms, 288 k-points, spin-polarised): 54 s (bands at 20 k-points) and 77 s (bands at 124 k-points) on 16 vCPUs (Intel Xeon).", "r²SCAN+U single point with band energies (12 atoms, 36 k-points, bands at 14 k-points, spin-polarised): 62 s on 4 vCPUs (Intel Xeon).", "r²SCAN+U+SOC single point with band energies, 2 runs (12 atoms, 36 k-points): 70 s (bands at 14 k-points) and 7.5 min (with a search for the band edges over many further k-points) on 16 vCPUs (Intel Xeon).", "Together these used 11 vCPU-hours."]}}